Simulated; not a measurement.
{"formula": "LiCrGe2O6", "space_group": "C2/c", "property": "effective masses", "method": {"name": "r²SCAN+U without spin–orbit coupling or phonons, as the bare bands' conductivity masses, averaged over each edge's carriers at 300 K", "program": "The DFT code and BoltzTraP2 26.3.1"}, "notes": ["A carrier's mass is the harmonic mean over directions.", "The distance to the next band is the least at one k-point, among the states within 0.1 eV of the edge.", "A density-of-states mass is that of one band with both spins which would hold as many carriers.", "The moments are held in their order, which a real crystal may have lost at 300 K. Another order, even of nearly the same energy, can halve or double a heavy mass.", "These masses can depend strongly on the U, and with the same U two codes differed by a quarter in one of our tests. Real carriers in such a crystal may hop as small polarons, which are left out.", "Coordinates of k are in the reciprocal axes of the conventional cell.", "The remaining notes are on the crystal's structure and ground state.", "A real form can lie above another if it is made at high pressure or temperature. DFT can also misrank two forms, as r²SCAN puts rutile above anatase, and hcp Co above bcc.", "In our tests on oxides, the gap in r²SCAN with a U missed measured ones by 0.5 eV on average, and was about as often too wide as too narrow.", "r²SCAN+U can choose the wrong magnetic order, or give one to a crystal that really has none."], "caution": "Some of these results are doubtful; see the notes after them.", "values": {"electron_mass_mₑ": 2.2, "electron_masses_by_direction_mₑ": {"at 5° from a": 1.4, "along b": 2.0, "at 5° from the normal to the ab plane": 5.8}, "electron_density_of_states_mass_mₑ": 2.4, "effective_density_of_conduction_states_at_300_K_per_cm3": 9.1e+19, "conduction_bottom_at": "near k = (0.05, 0, −0.45)", "distance_to_the_next_conduction_band_of_its_spin_eV": 0.0, "distance_to_the_conduction_bottom_of_the_other_spin_eV": 0.42, "hole_mass_mₑ": 7.7, "hole_masses_by_direction_mₑ": {"along b": 3.7, "at 2° from c": 11, "at 2° from the normal to the bc plane": 35}, "hole_density_of_states_mass_mₑ": 6.8, "effective_density_of_valence_states_at_300_K_per_cm3": 4.4e+20, "valence_top_at": "zone-boundary point k = (0.5, 0.5, 0)", "distance_to_the_next_valence_band_of_its_spin_eV": 0.06, "distance_to_the_valence_top_of_the_other_spin_eV": 1.08}, "structure": {"cell": {"a": 10.106, "b": 8.607, "c": 5.497, "beta": 111.09}, "sites": [["Li", "4e", 0, 0.2251, 0.25], ["Cr", "4e", 0, 0.5859, 0.25], ["Ge", "8f", 0.2092, 0.0953, 0.7497], ["O", "8f", 0.1039, 0.4094, 0.1415], ["O", "8f", 0.138, 0.0282, 0.4248], ["O", "8f", 0.1414, 0.2802, 0.7077]], "relaxed_in": "r²SCAN+U (U = 1 eV on Cr)", "starting_structure": "a calculated one from the Materials Project"}, "ground_state": {"method": "r²SCAN+U", "program": "dft", "energy_above_hull_meV_per_atom": 43, "magnetic_order": "ferromagnetic", "kind_of_order_is_decided_in_this_method": false}, "notes_on_the_results": {"notes": ["The interpolation failed our checks on a uniform k-mesh of 256 points, so these masses are from one of 704, with any finer points near the band edges.", "The remaining notes are on the crystal's structure and ground state.", "Another structure of this formula, a measured one (COD 2016855) in space group P2_1/c, lies 14 meV per atom below the crystal.", "The magnetic order is undecided, since the lowest states are too close to rank with confidence.", "The gap depends on the order: in r²SCAN+U and on the same k-points, another state, with opposed spins and no net moment, has a gap that is 0.12 eV wider."], "on_the_method": {"known_error": "We have no test on magnets or on bands as narrow as its holes', whose masses depend strongly on the functional and the U, and whose real carriers often hop as small polarons."}}, "run_times": {"this_property": ["r²SCAN+U single point with band energies, 14 runs (20 atoms, 256 k-points, spin-polarised): from 21 s (bands at 1 k-point) to 75 s (bands at 320 k-points) on 16 vCPUs (AMD EPYC), summing to 11 min.", "BoltzTraP2, band interpolation and Boltzmann transport (20 atoms, 11 bands, 585 irreducible k-points): 11 s on 4 vCPUs (AMD EPYC).", "BoltzTraP2, band interpolation and Boltzmann transport (20 atoms, 11 bands, 1,704 irreducible k-points): 30 s on 32 vCPUs (AMD EPYC).", "Together these used 3.1 vCPU-hours."]}}